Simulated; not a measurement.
{"formula": "BiGaSeO6", "space_group": "P-31c", "property": "orbital make-up of the electronic states", "method": {"name": "r²SCAN, with Löwdin's projections of the states", "program": "our DFT code", "known_error": "In our tests on 61 crystals, our DFT code and VASP agreed within 0.05 eV on a centre and 1 point on a share nine times in ten, but another choice of orbitals often changes a share by 10 to 60% of itself, and typically moves a centre by 0.1 eV, or by 0.3 for an early metal's d and 0.7 for a metal's p."}, "notes": ["Our DFT code projects the states on free atoms' orbitals, made orthogonal by Löwdin's method, and our own script averages over energy, so counts and shares are approximate.", "A shell's centre is the mean energy of the middle 80% of its filled states, over all its element's atoms, and its marks are the means around their 10% and 90% points. Its count includes its share of the bonds, so a formally empty shell has one too.", "What a shell has below the lowest energy that is counted, as in the 2s bands of N, O and F, is left out, so its count can be short.", "Energies are from the valence-band top, and states are counted down to −12 eV, or −17 for Bi 6s and Ga 4s. A shell may have gaps between its marks, so its centre is a mean and needn't be a level. Weight in a distant band can pull a mark far out, and the centre too.", "The shares of the highest filled and the lowest empty state are means over any states that are degenerate with them. Those within 0.3 eV can differ, since a flatter band nearby can outweigh that state.", "The rest of the states lies in shells that aren't named, such as most elements' outer s, or in no orbital, as between the atoms.", "These states are calculated without spin–orbit coupling, which would split Bi 6p and Se 4p.", "The remaining notes are on the crystal's structure and ground state.", "With spin–orbit coupling a gap in r²SCAN is usually too narrow, so it needn't be nearer the real one than the gap without."], "structure": {"cell": {"a": 5.015, "c": 9.937}, "sites": [["Bi", "2b", 0, 0, 0], ["Ga", "2c", "1/3", "2/3", 0.25], ["Se", "2d", "2/3", "1/3", 0.25], ["O", "12i", 0.0238, 0.3875, 0.6459]], "relaxed_in": "r²SCAN", "starting_structure": "a calculated one from the Alexandria database"}, "values": {"filled_shells": {"Bi 6s": {"electrons_per_atom": 1.9, "centre_eV": -8.42, "lower_mark_eV": -11.0, "upper_mark_eV": -1.1}, "Bi 6p": {"electrons_per_atom": 1.2, "centre_eV": -4.52, "lower_mark_eV": -7.2, "upper_mark_eV": -2.4}, "Ga 4s": {"electrons_per_atom": 0.5, "centre_eV": -6.78, "lower_mark_eV": -10.4, "upper_mark_eV": -4.8}, "Ga 4p": {"electrons_per_atom": 0.7, "centre_eV": -4.69, "lower_mark_eV": -7.8, "upper_mark_eV": -2.4}, "Se 4p": {"electrons_per_atom": 1.4, "centre_eV": -6.94, "lower_mark_eV": -7.7, "upper_mark_eV": -5.3}, "O 2p": {"electrons_per_atom": 4.9, "centre_eV": -3.31, "lower_mark_eV": -7.1, "upper_mark_eV": -1.2}}, "shares_within_0.3_eV_of_the_valence_band_top_percent": {"O 2p": 80, "Bi 6s": 16, "Bi 6p": 1, "the rest": 3}, "shares_within_0.3_eV_of_the_conduction_band_bottom_percent": {"O 2p": 45, "Bi 6p": 20, "Ga 4s": 1, "the rest": 33}, "shares_of_the_highest_filled_state_percent": {"O 2p": 80, "Bi 6s": 18, "the rest": 2}, "shares_of_the_lowest_empty_state_percent": {"O 2p": 39, "Bi 6p": 19, "Ga 4s": 3, "the rest": 39}}, "ground_state": {"method": "r²SCAN", "program": "our DFT code", "energy_above_hull_meV_per_atom": 58, "magnetic_order": "none"}, "notes_on_the_results": {"notes": ["The remaining notes are on the crystal's structure and ground state.", "Without spin–orbit coupling, a wide gap in r²SCAN of an oxide of Bi is typically within about 10% of the measured edge of absorption."]}, "run_times": {"this_property": ["Our DFT code, r²SCAN single point with density of states (18 atoms, 108 k-points, 1,014-point k-mesh for the density of states): 19 s on 16 vCPUs (AMD EPYC)."]}}